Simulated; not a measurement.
{"material": "amorphous SiO₂/largely crystalline HfO₂ with an oxide layer of 50% Ga and 50% Li", "family": "dipole layers between amorphous silica and largely crystalline hafnia", "design": {"dopant": "Li", "codopant": "Ga", "share": 50}, "added_cations_1e14_per_cm2": {"Ga": 3.63, "Li": 3.63}, "method": "Learned potentials made this structure. NEP89 quenched the two films, and PET-MAD relaxed them, and then, with every mass set to 25 u, melted the middle of the stack at 5000 K, held it at 3200 K for 4.5 ps, cooled it to 1400 K in 9 ps and then to 100 K, and relaxed it. r²SCAN at 500 eV (PAW, Γ point, dipole correction) then relaxed it for up to 12 steps, towards 0.12 eV/Å. Atoms tagged 0 stayed where the potentials put them, and those tagged 2 moved as one body. The undoped stacks' and crystalline oxides' values were calculated beforehand in the DFT code, with the same PAW files. A threshold shift is the vacuum step of a blank, which is the same stack with a layer of HfO₂, less this stack's.", "check_against_measurements": "This method missed its check: for six elements, differences between mean shifts were 0.32 V off, where 0.25 was allowed and predicting no change gives 0.44. That supports a large change's direction, and not its size. The other quantities are unchecked. No measured shift was compared for Ga. No measured shift was compared for Li.", "limits": "There is no silicon channel, gate metal or fixed charge, and the layer was put at the interface by hand. The potentials have no explicit long-range electrostatics. PET-MAD's energies favour large dipoles more than r²SCAN's do, so it probably exaggerates differences between layers. The slab's free faces can set its gap. The melt's height is fixed by an assumed volume for each oxide, which the added thickness mostly repeats.", "note": "This is one small glass. Its step scatters from glass to glass by 0.6 to 1.2 V, depending on the layer, so only the mean of many is a prediction. A state's shares are as the DFT code divides it among the atoms, and another division would give other shares.", "zero_of_the_shifts": "The blank only adds HfO₂ to HfO₂, which should shift nothing, yet its vacuum step lies 0.26 ± 0.05 V from that of the stack with no layer, for an unknown cause. So the zero of these shifts is unsure by about that much, and those from the blank were mostly more negative than the measured ones.", "threshold_shift_of_all_cells_V": {"mean": -0.603, "standard_error": 0.082, "cells": 127, "mean_from_the_stack_with_no_layer": -0.336}, "r2SCAN": {"vacuum_step_hafnia_less_silica_eV": -0.139, "slab_gap_eV": 3.045, "highest_filled_state_shares": {"O": 0.92, "Si": 0.03, "Hf": 0.01, "Li": 0.04, "Ga": 0.0}, "lowest_empty_state_shares": {"O": 0.53, "Si": 0.47, "Hf": 0.0, "Li": 0.0, "Ga": 0.0}, "threshold_shift_V": -0.837, "largest_force_left_eV_per_angstrom": 0.104, "dopants": {"Ga": {"effective_coordination_number": 3.78, "oxygen_bond_angstrom": 1.845, "share_of_its_oxygens_on_Si": 0.62, "share_of_its_oxygens_on_Hf": 0.38}, "Li": {"effective_coordination_number": 2.93, "oxygen_bond_angstrom": 1.907, "share_of_its_oxygens_on_Si": 0.73, "share_of_its_oxygens_on_Hf": 0.45}}, "Si_O_Si_bridges": 41, "oxygens_on_one_Si": 13, "O_O_bonds": 0}, "structure_from_the_learned_potentials": {"cell_angstrom": [10.5, 10.5, 28.0], "elements": "O O O O O O Si O Si Si Si O O O O O Si Si Si O O O O O O Si Si Si O O O Si O O O O Si O O O O Si O O O O Si Si O O Si Si O O Si O O O O O Si Si Si Si O O O Si O O O Si O O Hf O O Hf O Hf O O O Hf O Hf O O O O Hf O Hf Hf Hf Hf O O O O O O Hf O O O Hf O Hf O O O O Hf O O Hf Hf O O O Hf O O Hf O Hf O O O Hf Hf O O O Hf Hf O O O O Hf O O O O Li O Ga O O Ga O Li Ga Ga Li O Li O", "tags": "1011100110110100010100100110001000010111100100001000111100111110010101012111221222212211122121112112112221111211222212122112211221112212211122211111111111111111", "positions_angstrom": [[7.901, 2.674, 9.766], [5.072, 6.774, 6.483], [6.021, 5.492, 9.434], [8.071, 4.31, 11.76], [10.165, 1.193, 15.369], [7.881, 7.636, 6.146], [1.552, 8.604, 6.488], [4.151, 6.954, 10.44], [4.372, 5.505, 9.693], [4.148, 9.952, 6.321], [1.0, 2.082, 15.212], [3.921, 4.217, 10.491], [2.979, 3.093, 6.39], [3.636, 3.139, 12.904], [3.766, 5.393, 8.213], [9.77, 1.144, 8.578], [4.413, 2.364, 6.622], [7.927, 0.022, 11.84], [8.202, 1.289, 8.982], [5.866, 2.775, 11.444], [1.189, 4.68, 7.972], [5.832, 3.13, 6.314], [2.926, 8.976, 11.59], [2.469, 7.542, 7.353], [9.342, 5.638, 5.425], [1.168, 5.74, 11.516], [3.759, 0.501, 14.656], [9.357, 4.074, 5.872], [6.7, 7.83, 8.338], [0.802, 9.751, 7.352], [1.206, 6.434, 9.958], [0.252, 5.694, 8.833], [4.373, 0.968, 5.774], [9.897, 6.681, 7.833], [2.63, 5.498, 5.89], [8.01, 6.817, 10.606], [3.447, 0.871, 8.775], [7.798, 0.116, 10.1], [0.717, 9.814, 9.863], [8.016, 1.642, 12.214], [10.152, 6.092, 12.05], [7.42, 2.819, 6.594], [1.883, 1.278, 8.592], [5.352, 5.125, 12.402], [0.444, 3.66, 5.784], [4.423, 2.023, 8.21], [1.805, 4.212, 6.515], [0.62, 0.262, 8.591], [9.263, 9.901, 12.41], [3.784, 10.035, 7.914], [9.432, 7.019, 6.292], [6.34, 7.835, 6.76], [6.626, 9.782, 12.52], [9.603, 4.997, 9.74], [6.92, 6.771, 9.494], [1.33, 4.17, 11.395], [8.34, 2.939, 5.186], [7.462, 1.465, 7.527], [4.762, 7.556, 13.043], [3.819, 0.584, 10.323], [4.691, 3.78, 11.886], [8.949, 5.492, 11.155], [3.599, 7.505, 11.923], [3.541, 6.37, 6.938], [8.438, 3.956, 7.27], [4.007, 0.375, 13.022], [2.795, 9.296, 5.616], [7.469, 2.852, 11.319], [5.598, 9.187, 6.196], [1.756, 1.033, 11.918], [0.24, 7.899, 5.749], [3.105, 0.144, 11.708], [7.749, 3.142, 20.796], [5.045, 5.025, 15.326], [2.344, 6.673, 18.628], [0.757, 6.593, 17.138], [7.748, 10.143, 20.797], [3.91, 1.388, 21.294], [8.96, 3.147, 17.267], [1.245, 6.637, 22.389], [7.792, 1.39, 22.754], [10.277, 6.639, 20.995], [10.276, 3.139, 20.997], [7.487, 3.129, 18.662], [2.539, 4.888, 22.765], [1.245, 3.137, 22.389], [1.158, 8.318, 18.928], [0.974, 2.91, 16.703], [1.08, 1.417, 18.868], [7.792, 4.889, 22.752], [6.499, 3.136, 22.383], [6.364, 1.415, 18.985], [9.162, 4.888, 21.281], [2.273, 3.067, 18.667], [4.816, 4.798, 17.305], [7.406, 10.137, 18.666], [0.099, 1.387, 22.809], [3.667, 8.428, 19.094], [8.904, 8.314, 19.095], [5.353, 1.386, 22.814], [6.311, 8.066, 15.422], [3.547, 10.248, 17.248], [1.245, 10.136, 22.389], [0.098, 4.889, 22.811], [2.499, 6.641, 20.807], [6.361, 5.084, 18.64], [10.128, 4.864, 17.47], [1.102, 4.736, 18.782], [4.924, 1.46, 17.452], [10.275, 10.137, 20.998], [6.061, 10.294, 17.137], [6.107, 3.126, 17.178], [5.023, 10.137, 21.002], [6.499, 6.636, 22.382], [2.54, 1.391, 22.766], [5.352, 8.386, 22.814], [4.816, 8.652, 17.046], [9.162, 1.388, 21.282], [3.647, 1.461, 19.154], [2.497, 3.142, 20.806], [7.75, 6.641, 20.796], [7.583, 6.657, 18.738], [0.809, 10.061, 17.194], [2.54, 8.39, 22.763], [3.912, 8.387, 21.292], [8.94, 4.947, 19.134], [10.168, 8.429, 17.354], [5.352, 4.887, 22.814], [7.791, 8.389, 22.751], [8.587, 6.391, 16.973], [2.21, 10.089, 18.718], [10.05, 1.262, 17.457], [0.098, 8.386, 22.811], [5.023, 3.137, 21.002], [7.596, 6.26, 13.911], [6.499, 10.136, 22.384], [9.163, 8.387, 21.281], [3.573, 3.194, 17.129], [8.833, 1.391, 19.161], [6.36, 8.189, 18.398], [5.024, 6.636, 21.0], [3.91, 4.887, 21.293], [2.497, 10.143, 20.807], [3.616, 4.89, 19.116], [9.533, 8.376, 15.413], [0.997, 3.166, 14.042], [9.635, 10.011, 14.33], [4.769, 1.537, 15.334], [5.708, 8.983, 13.871], [3.864, 6.728, 17.184], [2.247, 1.027, 14.952], [5.835, 5.904, 13.96], [2.34, 6.539, 12.308], [1.727, 8.352, 9.901], [1.85, 2.82, 12.493], [8.089, 7.316, 15.268], [0.236, 10.375, 11.514], [8.791, 10.145, 17.286], [4.277, 3.299, 14.79], [4.252, 9.457, 15.01]]}, "structure_after_r2SCAN": {"cell_angstrom": [10.5, 10.5, 28.0], "elements": "O O O O O O Si O Si Si Si O O O O O Si Si Si O O O O O O Si Si Si O O O Si O O O O Si O O O O Si O O O O Si Si O O Si Si O O Si O O O O O Si Si Si Si O O O Si O O O Si O O Hf O O Hf O Hf O O O Hf O Hf O O O O Hf O Hf Hf Hf Hf O O O O O O Hf O O O Hf O Hf O O O O Hf O O Hf Hf O O O Hf O O Hf O Hf O O O Hf Hf O O O Hf Hf O O O O Hf O O O O Li O Ga O O Ga O Li Ga Ga Li O Li O", "tags": "1011100110110100010100100110001000010111100100001000111100111110010101012111221222212211122121112112112221111211222212122112211221112212211122211111111111111111", "positions_angstrom": [[7.919, 2.681, 9.757], [5.072, 6.774, 6.483], [6.058, 5.498, 9.379], [8.132, 4.298, 11.779], [10.192, 1.381, 15.15], [7.881, 7.636, 6.146], [1.552, 8.604, 6.488], [4.146, 6.956, 10.378], [4.416, 5.496, 9.672], [4.148, 9.952, 6.321], [1.027, 2.266, 15.011], [4.0, 4.162, 10.411], [2.979, 3.093, 6.39], [3.671, 3.215, 12.84], [3.766, 5.393, 8.213], [9.77, 1.144, 8.578], [4.413, 2.364, 6.622], [7.943, 0.014, 11.777], [8.202, 1.289, 8.982], [5.93, 2.774, 11.482], [1.189, 4.68, 7.972], [5.832, 3.13, 6.314], [2.921, 8.995, 11.528], [2.469, 7.542, 7.353], [9.342, 5.638, 5.425], [1.203, 5.764, 11.465], [3.785, 0.622, 14.555], [9.357, 4.074, 5.872], [6.7, 7.83, 8.338], [0.802, 9.751, 7.352], [1.196, 6.487, 9.922], [0.252, 5.694, 8.833], [4.373, 0.968, 5.774], [9.897, 6.681, 7.833], [2.63, 5.498, 5.89], [8.013, 6.823, 10.632], [3.447, 0.871, 8.775], [7.79, 0.107, 10.054], [0.722, 9.816, 9.858], [8.091, 1.623, 12.173], [10.206, 6.086, 12.054], [7.42, 2.819, 6.594], [1.883, 1.278, 8.592], [5.4, 5.203, 12.242], [0.444, 3.66, 5.784], [4.423, 2.023, 8.21], [1.805, 4.212, 6.515], [0.62, 0.262, 8.591], [9.264, 9.86, 12.337], [3.784, 10.035, 7.914], [9.432, 7.019, 6.292], [6.34, 7.835, 6.76], [6.602, 9.829, 12.4], [9.598, 5.026, 9.75], [6.943, 6.782, 9.501], [1.404, 4.213, 11.223], [8.34, 2.939, 5.186], [7.462, 1.465, 7.527], [4.787, 7.627, 12.946], [3.859, 0.588, 10.296], [4.757, 3.81, 11.832], [8.968, 5.518, 11.188], [3.61, 7.532, 11.854], [3.541, 6.37, 6.938], [8.438, 3.956, 7.27], [4.031, 0.435, 12.927], [2.795, 9.296, 5.616], [7.527, 2.852, 11.323], [5.598, 9.187, 6.196], [1.768, 1.071, 11.828], [0.24, 7.899, 5.749], [3.106, 0.161, 11.655], [7.784, 3.356, 20.561], [5.114, 5.183, 15.125], [2.358, 6.858, 18.389], [0.791, 6.8, 16.912], [7.783, 10.357, 20.562], [3.945, 1.602, 21.058], [9.008, 3.358, 17.037], [1.28, 6.851, 22.153], [7.827, 1.604, 22.518], [10.312, 6.853, 20.759], [10.311, 3.353, 20.761], [7.532, 3.337, 18.432], [2.574, 5.102, 22.529], [1.28, 3.351, 22.154], [1.202, 8.525, 18.691], [1.024, 3.096, 16.481], [1.108, 1.637, 18.648], [7.827, 5.104, 22.516], [6.534, 3.351, 22.148], [6.414, 1.615, 18.768], [9.197, 5.102, 21.046], [2.318, 3.274, 18.438], [4.856, 4.992, 17.101], [7.45, 10.331, 18.443], [0.134, 1.602, 22.574], [3.708, 8.65, 18.844], [8.948, 8.517, 18.855], [5.388, 1.601, 22.579], [6.365, 8.171, 15.277], [3.566, 10.479, 17.03], [1.28, 10.351, 22.154], [0.133, 5.103, 22.575], [2.534, 6.855, 20.572], [6.407, 5.293, 18.408], [10.157, 5.075, 17.239], [1.142, 4.946, 18.538], [4.98, 1.651, 17.26], [10.31, 10.351, 20.762], [6.08, 10.462, 16.947], [6.15, 3.32, 16.965], [5.058, 10.352, 20.766], [6.534, 6.85, 22.147], [2.575, 1.605, 22.53], [5.387, 8.6, 22.579], [4.822, 8.83, 16.922], [9.197, 1.602, 21.046], [3.681, 1.681, 18.927], [2.532, 3.356, 20.571], [7.785, 6.856, 20.561], [7.625, 6.861, 18.514], [0.839, 10.276, 16.972], [2.575, 8.604, 22.528], [3.947, 8.601, 21.056], [8.987, 5.163, 18.902], [10.211, 8.639, 17.136], [5.387, 5.101, 22.579], [7.826, 8.603, 22.516], [8.615, 6.572, 16.732], [2.231, 10.313, 18.493], [10.08, 1.47, 17.244], [0.133, 8.6, 22.576], [5.058, 3.352, 20.766], [7.658, 6.443, 13.654], [6.534, 10.35, 22.148], [9.198, 8.602, 21.046], [3.618, 3.394, 16.88], [8.87, 1.603, 18.925], [6.393, 8.385, 18.234], [5.059, 6.851, 20.764], [3.945, 5.101, 21.058], [2.532, 10.358, 20.572], [3.648, 5.085, 18.884], [9.59, 8.551, 15.199], [1.01, 3.328, 13.826], [9.639, 10.2, 14.225], [4.834, 1.659, 15.153], [5.701, 9.083, 13.773], [3.884, 6.909, 16.967], [2.287, 1.215, 14.783], [5.906, 6.045, 13.769], [2.371, 6.558, 12.264], [1.726, 8.364, 9.894], [1.917, 2.875, 12.342], [8.153, 7.484, 15.038], [0.254, 10.387, 11.505], [8.819, 10.355, 17.046], [4.302, 3.438, 14.709], [4.254, 9.561, 14.892]]}, "run_times": ["melt and quench of 2 cells with the learned potential PET-MAD, 64 runs (160 atoms): 3,092 to 6,317 s each on 4 vCPUs (AMD EPYC, Intel Xeon).", "r²SCAN relaxation, 128 runs (160 atoms): 94 to 675 s each on 16 vCPUs (AMD EPYC, Intel Xeon).", "HSE06 single point, 4 runs (160 atoms): 408 to 799 s each on 16 vCPUs (AMD EPYC, Intel Xeon)."]}